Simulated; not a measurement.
{"formula": "Cs2GeP2", "space_group": "Ibam", "property": "Bader charges", "method": {"name": "r²SCAN+rVV10, with Bader's analysis of the density", "program": "our DFT code", "known_error": "In our tests on over 100 crystals, our DFT code's and VASP's mean charges of an element differed by 0.01 e in the median, and by about 0.3 e at most, in perchlorates, where our DFT code's match a calculation with all the electrons."}, "notes": ["A Bader charge is not an oxidation state: in a salt it's usually smaller, and in an alloy it also counts how the atoms share the space.", "Our own script averages the atoms' charges, and gives any maximum of the density on a bond between two like atoms of a non-metal or metalloid to those atoms.", "The remaining notes are on the crystal's structure and ground state.", "The gap in r²SCAN+rVV10 is typically 20 to 30% too narrow, by our tests."], "values": {"mean_charges_e": {"Cs": 0.75, "Ge": 0.66, "P": -1.07}, "mean_basin_volumes_Å3": {"Cs": 39.6, "Ge": 15.9, "P": 36.3}}, "structure": {"cell": {"a": 7.416, "b": 14.221, "c": 6.367}, "sites": [["Cs", "8j", 0.1633, 0.3519, 0], ["Ge", "4a", 0, 0, 0.25], ["P", "8j", 0.1587, 0.0903, 0]], "relaxed_in": "r²SCAN+rVV10", "starting_structure": "a calculated one from the Alexandria database"}, "ground_state": {"method": "r²SCAN+rVV10", "program": "our DFT code", "energy_above_hull_meV_per_atom": 0, "magnetic_order": "none"}, "run_times": {"this_property": ["Our DFT code, r²SCAN+rVV10 single point with Bader charges (10 atoms, 120 k-points): 47 s on 4 vCPUs (Intel Xeon)."]}}